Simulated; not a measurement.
{"formula": "HfPd2Zn3", "space_group": "P4mm", "property": "orbital make-up of the electronic states", "method": {"name": "r²SCAN, with Löwdin's projections of the states", "program": "our DFT code", "known_error": "In our tests on 61 crystals, our DFT code and VASP agreed within 0.05 eV on a centre and 1 point on a share nine times in ten, but another choice of orbitals often changes a share by 10 to 60% of itself, and typically moves a centre by 0.1 eV, or by 0.3 for an early metal's d and 0.7 for a metal's p."}, "notes": ["Our DFT code projects the states on free atoms' orbitals, made orthogonal by Löwdin's method, and our own script averages over energy, so counts and shares are approximate.", "A shell's centre is the mean energy of the middle 80% of its filled states, over all its element's atoms, and its marks are the means around their 10% and 90% points. Its count includes its share of the bonds, so a formally empty shell has one too.", "In our tests against measurement (in arXiv:1505.05245 and arXiv:2007.11150), r²SCAN put the d states of Zn and Cd 1.6 to 3.2 eV too high.", "Energies are from the Fermi level, and states are counted down to −12 eV, or −17 for Hf 5d and Zn 3d. A shell may have gaps between its marks, so its centre is a mean and needn't be a level. Weight in a distant band can pull a mark far out, and the centre too.", "Densities of states are of both spins, and are converged to about 5%, except beside narrow peaks and in dips. Those at the Fermi level are averaged over about 0.1 eV, so beside a steep edge they take in its tail.", "These states are calculated without spin–orbit coupling, which would split Hf 5d.", "The remaining notes are on the crystal's structure and ground state.", "r²SCAN can give a metal moments that are too large, or that the real one lacks, and can choose the wrong order."], "caution": "Some of these results are doubtful; see the notes after them.", "values": {"filled_shells": {"Hf 5d": {"electrons_per_atom": 3.3, "centre_eV": -2.33, "lower_mark_eV": -5.5, "upper_mark_eV": -0.3}, "Pd 4d": {"electrons_per_atom": 9.5, "centre_eV": -3.49, "lower_mark_eV": -5.3, "upper_mark_eV": -2.0}, "Zn 3d": {"electrons_per_atom": 10.0, "centre_eV": -7.55, "lower_mark_eV": -8.1, "upper_mark_eV": -7.0}}, "states_at_the_fermi_level_per_eV_per_atom": 0.44, "mean_states_per_eV_per_atom_in_ranges_from_the_fermi_level": {"−1.5 to 0 eV": 0.47, "−0.3 to 0 eV": 0.47, "0 to 0.3 eV": 0.42, "0 to 1.5 eV": 0.41}, "shares_at_the_fermi_level_percent": {"Hf 5d": 43, "Pd 4d": 15, "Zn 3d": 1, "the rest": 41}, "states_at_the_fermi_level_per_eV_per_atom_of_its_element": {"Hf 5d": 1.11, "Pd 4d": 0.2, "Zn 3d": 0.01}}, "structure": {"cell": {"a": 3.201, "c": 8.98}, "sites": [["Hf", "1a", 0, 0, 0], ["Pd", "1a", 0, 0, 0.3489], ["Pd", "1b", 0.5, 0.5, 0.8131], ["Zn", "1a", 0, 0, 0.6566], ["Zn", "1b", 0.5, 0.5, 0.1967], ["Zn", "1b", 0.5, 0.5, 0.5002]], "relaxed_in": "r²SCAN", "starting_structure": "a calculated one from the Open Quantum Materials Database"}, "ground_state": {"method": "r²SCAN", "program": "our DFT code", "energy_above_hull_meV_per_atom": 86, "magnetic_order": "ferromagnetic", "kind_of_order_is_decided_in_this_method": false}, "notes_on_the_results": {"notes": ["Within 1.5 eV of the Fermi level the density of states, per eV and atom and averaged over about 0.1 eV, is highest (0.57) at −0.85 eV. Within 1.5 eV of the Fermi level it is lowest (0.35) at the lower end of that range.", "The rest of the states lies in shells that aren't named, such as most elements' outer s, or in no orbital, as between the atoms. At the Fermi level it is so large that the named shells are a poor description. Most metals' empty p shells aren't projected on, so their neighbours' counts and shares take in part of that weight.", "The remaining notes are on the crystal's structure and ground state.", "The magnetic order is undecided, since the lowest states are too close to rank with confidence."]}, "run_times": {"this_property": ["Our DFT code, r²SCAN single point with density of states (6 atoms, 484 k-points, 3,200-point k-mesh for the density of states, spin-polarised): 83 s on 16 vCPUs (Intel Xeon)."]}}